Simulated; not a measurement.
{"formula": "CaZrS3", "space_group": "Pnma", "property": "electronic permittivity and Born charges", "method": {"name": "HSE06 perturbation theory, with the ions held, on the structure from r²SCAN", "program": "dft", "known_error": "In our tests of HSE06 on 19 crystals without moments, the electronic permittivity was typically 2% from the measured one, and at worst 35% too low."}, "notes": ["Those differ slightly, which adds to the error of any difference between the runs, and can by itself fail a check.", "The indices and the reflectance, at normal incidence, hold well below the gap and above the vibrations, and the polarisability is by Clausius and Mossotti's relation. A single permittivity is a mean over directions, and the single index and the reflectance follow from the mean electronic permittivity. The principal indices are listed lowest first, and the birefringence is their spread.", "Tensors have x along a and y in the plane of a and b, and a Born tensor is that of the atom at its site's listed position, with a row for each direction of the field. An element's sites are numbered in the structure's order.", "The structure's stability wasn't tested in HSE06.", "The remaining notes are on the crystal's structure and ground state.", "The gap in r²SCAN is typically 20 to 30% too narrow, by our tests."], "caution": "Some of these results are doubtful; see the notes after them.", "structure": {"cell": {"a": 7.056, "b": 9.623, "c": 6.556}, "sites": [["Ca", "4c", 0.0921, 0.25, 0.4671], ["Zr", "4a", 0, 0, 0], ["S", "4c", 0.4648, 0.25, 0.6253], ["S", "8d", 0.1904, 0.5635, 0.683]], "relaxed_in": "r²SCAN", "starting_structure": "a calculated one from the Materials Project"}, "values": {"electronic_permittivity": 7.48, "refractive_index": 2.74, "principal_refractive_indices": [2.681, 2.747, 2.777], "birefringence": 0.097, "reflectance_below_the_gap": 0.216, "electronic_polarisability_Å3_per_formula_unit": 18.2, "electronic_permittivity_tensor": [[7.71, 0, 0], [0, 7.54, 0], [0, 0, 7.19]], "born_charges_e": [{"site": "Ca", "mean": 2.45, "tensor": [[2.49, 0, 0.22], [0, 2.45, 0], [0.1, 0, 2.41]]}, {"site": "Zr", "mean": 6.74, "tensor": [[7.13, -0.11, -0.83], [-0.38, 6.69, -1.0], [1.0, 1.37, 6.4]]}, {"site": "S1", "mean": -3.04, "tensor": [[-1.69, 0, -0.38], [0, -5.34, 0], [-0.06, 0, -2.1]]}, {"site": "S2", "mean": -3.07, "tensor": [[-3.96, 0.15, 1.79], [0.16, -1.9, 0], [1.67, -0.01, -3.36]]}]}, "ground_state": {"method": "r²SCAN", "program": "dft", "energy_above_hull_meV_per_atom": 29, "magnetic_order": "none"}, "notes_on_the_results": {"notes": ["The field's k-mesh was a little too coarse. So HSE06's response is corrected by two thirds of the change that r²SCAN shows from that mesh to a converged one, since HSE06's electronic permittivity changed by about that share in our tests. Uncorrected, the mean electronic permittivity is 7.44."]}, "run_times": {"this_property": ["HSE06 single point (20 atoms, 12 k-points): 17 s on 16 vCPUs (AMD EPYC).", "HSE06 DFPT permittivity and Born charges with their ground state, 2 runs (20 atoms): 11 min (12 k-points) and 3.9 h (54 k-points) on 32 vCPUs (AMD EPYC).", "r²SCAN DFPT permittivity and Born charges with their ground state, 2 runs (20 atoms): 38 s (12 k-points) and 3.0 min (54 k-points) on 16 vCPUs (AMD EPYC).", "r²SCAN DFPT permittivity and Born charges with their ground state (20 atoms, 36 k-points, 210-point k-mesh for the density and further k-points of its own for the field's response): 2.0 min on 16 vCPUs (AMD EPYC).", "Together these used 132 vCPU-hours."]}}